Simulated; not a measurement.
{"formula": "K2PbO3", "space_group": "Cmc2_1", "property": "refractive index and optical absorption", "method": {"name": "r²SCAN by independent particles, moved to HSE06's gap, without excitons, local fields, phonons or spin–orbit coupling", "program": "dft", "known_error": "In our tests on 54 crystals with direct gaps over 1.2 eV, it missed the refractive index measured below the gap by 3% on average, while Abbe numbers were about a quarter too high, and absorption near the edge was often only half the measured."}, "notes": ["If p, d or f levels of Pb form a band edge, spin–orbit coupling mixes them, which can brighten a weak or forbidden transition, though not one that parity forbids, and can shrink the spread between polarisations.", "The onsets share the error of HSE06's gap. In our tests on 150 semiconductors to which it gave 1 to 4 eV, HSE06 missed the measured gap by 0.3 eV on average, and was up to about 1 eV too narrow in ionic ones.", "The remaining notes are on the crystal's structure and ground state.", "A real form can lie above another if it is made at high pressure or temperature. DFT can also misrank two forms, as r²SCAN puts rutile above anatase, and hcp Co above bcc.", "The gap in r²SCAN is typically 20 to 30% too narrow, by our tests."], "values": {"refractive_index_at_long_wavelengths": 1.88, "electronic_permittivity": 3.53, "refractive_index_at_589_nm": 1.97, "refractive_index_at_589_nm_by_polarisation": {"along a": 1.92, "along b": 1.95, "along c": 2.04}, "birefringence_at_long_wavelengths": 0.087, "birefringence_at_589_nm": 0.115, "abbe_number": 9.8, "onset_of_direct_absorption_at_1_per_μm_eV": 2.82, "onset_above_band_gap_eV": 0.07, "onset_of_direct_absorption_at_10_per_μm_eV": 3.39, "direct_absorption_at_589_nm_per_μm": 0, "efficiency_of_an_ideal_solar_cell_0.5_μm_thick_by_direct_absorption_percent": 6.6}, "structure": {"cell": {"a": 10.632, "b": 6.966, "c": 6.007}, "sites": [["K", "8b", 0.1627, 0.1381, 0], ["Pb", "4a", 0, 0.4007, 0.4679], ["O", "4a", 0, 0.1251, 0.3581], ["O", "8b", 0.1332, 0.4656, 0.733]], "relaxed_in": "r²SCAN", "starting_structure": "a calculated one from the Materials Project"}, "ground_state": {"method": "r²SCAN", "program": "dft", "energy_above_hull_meV_per_atom": 29, "magnetic_order": "none"}, "notes_on_the_results": {"notes": ["Every transition is moved up by 0.92 eV, which makes the least direct gap 2.75 eV, as in HSE06. That is also its band gap, to within 0.02 eV.", "The transition across r²SCAN's least direct gap, at Γ, is weak: its Kane energy 2|p|²/m is 0.49 eV, as a mean over polarisations (0.00 along a, 0.00 along b and 1.5 along c). The first transition at that point whose mean Kane energy is 1 eV or more lies 0.28 eV higher.", "Some polarisation reaches 1 per μm at 2.76 eV, and at 3.02 eV all of them do, a spread of 0.26 eV. By axis, it is first reached at 3.02 eV along a, 3.02 eV along b and 2.76 eV along c.", "Up to 10 eV, the mean ε₂, smoothed, has 5 peaks, of which the lowest in energy and the most prominent are 2.7 at 4.1 eV, 2.1 at 6.1 eV, 3.9 at 7.4 eV and 2.8 at 8.9 eV.", "Sunlight (AM1.5G) offers 3.6 mA/cm² above the band gap of 2.74 eV, of which a film 500 nm thick on a mirror, with no reflection at its front, absorbs 2.9. With only the radiative loss of a perfect absorber with that gap, a film's efficiency would be 6.6%.", "The remaining notes are on the crystal's structure and ground state.", "The crystal lies 29 meV per atom above another structure of this formula, a measured one (COD 1527292) in space group P6_3/mcm."]}, "run_times": {"this_property": ["HSE06 single point with band energies (12 atoms, 60 k-points, bands at 4 k-points): 29 s on 16 vCPUs (AMD EPYC).", "r²SCAN single point with independent-particle optics, 2 runs (12 atoms, 72 k-points): 17 s (1 k-point for the optics, 20 empty bands) and 3.6 min (45 empty bands) on 4 vCPUs (AMD EPYC).", "Together these used 23 vCPU-minutes."]}}